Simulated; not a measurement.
{"title": "Selective deposition: the packing of a layer of BuPO₃H₂ [butylphosphonic acid] on Cu₂O(100) with 5.6 bridging OH per nm² (a model of copper's native oxide)", "series": [{"series": "Selective deposition: a layer of BuPO₃H₂ [butylphosphonic acid] on each surface", "what_changes": "the surface"}, {"series": "Selective deposition: a layer of each inhibitor on Cu₂O(100) with 5.6 bridging OH per nm² (a model of copper's native oxide)", "what_changes": "the inhibitor"}], "layer": "a layer of PC₄H₁₀O₃ from BuPO₃H₂, held by O–Cu bonds, in place of some of the face's OH", "equation": "BuPO₃H₂ + OH* → PC₄H₁₀O₃* + H₂O", "notation": "A star marks what is bound to the surface.", "method": {"slab": "The slab was cut from the bulk crystal, with 4 planes of Cu, and an H on each outer O of both sides, so that every Cu is Cu(I) with two bonds. The whole slab was relaxed, and its lower half then held. Three anneals of 1.5 ps from 550 K in r²SCAN+rVV10 found no lower form. For this record DFT relaxed all but the 56 held atoms of the slab's 120 (Cu₆₄H₁₆O₄₀), in a periodic cell of 11.96 by 11.96 Å at 90° (1.43 nm²) that is 30 Å high.", "dft": "Plane-wave PAW DFT, with a cutoff of 540 eV (around which the plane waves fade out), the Γ point alone, Gaussian smearing of 0.01 eV and a dipole correction. Each gas is one molecule in a box, at the same cutoff. Structures were converged on r²SCAN+rVV10's own forces, nearly always to 0.04 eV/Å, and to 0.1 unless a doubt says otherwise, by our optimiser, in which a learned potential only chooses the next point. Each energy is then a single point with a search for lower electronic states, magnetic ones included. The values in HSE06-D3(BJ), optB88-vdW and rev-vdW-DF2 are such single points on r²SCAN+rVV10's structures, and not those methods' own minima or saddles.", "form": "Its form is the product of a first reaction on the clean face: condensation of its O–H with the face's O–H group. Our rule on r²SCAN+rVV10's rates picked it as the likeliest to last, of the forms that were calculated.", "search": "Molecules were added one at a time, from 621 starts in all, which the potential PET-MAD (PET-MAD-S 1.6, learned from r²SCAN without spin), with D3(BJ) added, relaxed and ranked. In that search each took the lowest site that was left, and the earlier ones kept theirs, though DFT may have preferred other sites at each coverage. The best were also annealed from 450 K with a second learned potential. At each listed coverage DFT took a few steps from the best few of each search, and relaxed the lowest. A lower packing may exist.", "lower_forms": "In r²SCAN+rVV10, the search for a precursor's reactions on this layer found the cell with 7 molecules 0.19 eV lower and the layer with a hole 0.23 eV lower. DFT relaxed each such form, in which molecules or protons have moved. The energies below are the lowest forms', but the structures, their other properties and the run times are the first search's."}, "known_errors": ["This method's transition states missed our check against measurements: r²SCAN+rVV10 put 18 of 19, mostly of small molecules on silicon and metals, lower against the gas than experiments do, and was off by 0.38 eV on average (76% of their mean size, or 3.7 decades in a rate at 250 °C), and rev-vdW-DF2 by 0.30 eV (59%). A second check judged r²SCAN+rVV10's mean errors by pass marks that we fixed beforehand. Its measurements are mostly of small molecules, and its desorptions mostly of weakly bound ones, near 200 K. The 55 free-energy barriers to desorption from metals were 22% off, mostly too high, which passes, but is no better than guessing one value for all (rev-vdW-DF2 was 30% off, mostly too low, and misses). Without Au and Ag r²SCAN+rVV10's error is 32%, which would miss. The 31 on bare oxides and graphite were 18% off, which passes (rev-vdW-DF2 was 29% off, and misses). The 20 prefactors of desorption were 1.5 decades off, mostly too high, which only just passes, but is no better than guessing one value for all. The 16 free-energy barriers to a first reaction on metals were 26% off, mostly too low, which misses (rev-vdW-DF2 was 26% off, mostly too low, and misses). The 14 free-energy barriers to a layer's decomposition on metals were 51% off, mostly too high, which misses, and is no better than guessing one value for all (rev-vdW-DF2 was 50% off, and misses). The worst was four times too high, in a perfect layer that left its fragments no free site, and 3 more layers gave no value. The 10 chances that a precursor reacts at a collision were 4.2 decades off, too high in 8, which misses, and is no better than guessing one value for all (rev-vdW-DF2 was 4.0 decades off, too high in 8, and misses). About half of those references are our estimates from the dose that saturates a face, whereas the calculation is for its best site. The 12 chances that H₂ or CH₄ reacts at a collision with a metal were 1.6 decades off, too high in 12, which passes (rev-vdW-DF2 was 1.0 decades off, too high in 10, and passes). The 43 full layers' densities were 27% off, which misses. On metals the outcome was right for 42 of 43 molecules that react on heating, and 18 of 27 that leave whole, which misses. Another 5 of its slowest cases hadn't ended. No rate was checked for a precursor of Mo, Ru or Hf, on a native oxide, or for any precursor on a layer.", "Of 30 random early layers that were searched again, twice as hard and from another seed, 28 (nine on conductors) were compared in r²SCAN+rVV10, as the other two had since been given another form. The full layer's count changed in 10 (36%), by one molecule in seven and by two in three, so its density is rough. At the same coverage the mean energy of adding moved by 0.05 eV on average (4% of its mean size), either way. The first molecule's moved by over 0.1 eV in five, and by 0.69 eV (32%) at most.", "A real native oxide is disordered, can have Cu(II) at its top, and has the metal beneath it. This slab has none of those, and no Cu that lacks a bond.", "Every molecule takes one form, that of the first on the clean face, and counts only if it lies about as close to the face as that. Later reactions, such as further bonds to the face or cross-links, are left out, as are the barriers to adding each molecule. The cell holds a whole number of molecules, so the density comes in steps of 0.70 per nm². A real layer has disorder and gaps that so small a cell can't show.", "Energies are electronic ones, extrapolated to no smearing, with no zero-point, thermal or entropy terms and no spin–orbit coupling. They hold for this slab and coverage, and the slab's size wasn't varied for this case.", "These are calculated steps on ideal slabs, and no forecast of whether or where a film grows, even where the methods agree. A rule that we built on such steps called 22 of 50 published cases of selective deposition rightly (44%), where always saying “no selectivity” gets 25."], "coverages": {"about": "An energy of adding is the equation's, for each molecule that was added since the row before, and is negative where that is favourable. Heights are those of each molecule's top atom above the clean face's four highest heavy atoms. The hidden share and the widest opening (a circle's diameter) are of the molecules' van der Waals spheres, seen from straight above. The spacing is the mean distance to the nearest molecule's foot. Charges are Bader's, for each molecule's largest fragment. All but the energies are r²SCAN+rVV10's.", "in_order": [{"molecules": 0, "per_nm2": 0.0, "protons_on_the_face": {"O–H": 8}, "dipole_e_Å": 0.01, "levels_from_the_vacuum_eV": {"highest_filled": -4.16, "lowest_empty": -3.01}}, {"molecules": 1, "per_nm2": 0.7, "energy_of_adding_eV": {"rev-vdW-DF2": -0.78, "optB88-vdW": -0.97, "HSE06-D3(BJ)": -1.17}, "bonds_to_the_face": {"O–Cu": {"for_each_molecule": 2.0, "mean_Å": 1.88}}, "hydrogen_bonds": {"its O–H to the face's O": {"for_each_molecule": 1.0, "mean_Å": 1.7}}, "heights_Å": [3.4], "spacing_Å": 12.0, "hidden_share": 0.28, "widest_opening_Å": 8.8, "charge_e": -0.71, "protons_on_the_face": {"O–H": 7}, "dipole_e_Å": 0.18, "levels_from_the_vacuum_eV": {"highest_filled": -3.94, "lowest_empty": -2.81}}, {"molecules": 2, "per_nm2": 1.4, "bonds_to_the_face": {"O–Cu": {"for_each_molecule": 2.0, "mean_Å": 1.87}}, "hydrogen_bonds": {"the face's O–H to its O": {"for_each_molecule": 0.5, "mean_Å": 2.2}}, "heights_Å": [4.0, 4.1], "spacing_Å": 4.8, "hidden_share": 0.55, "widest_opening_Å": 4.8, "charge_e": -0.7, "protons_on_the_face": {"O–H": 6}, "dipole_e_Å": 0.01, "levels_from_the_vacuum_eV": {"highest_filled": -4.16, "lowest_empty": -3.01}}, {"molecules": 3, "per_nm2": 2.1, "bonds_to_the_face": {"O–Cu": {"for_each_molecule": 2.0, "mean_Å": 1.88}}, "hydrogen_bonds": {"the face's O–H to its O": {"for_each_molecule": 0.3, "mean_Å": 2.04}}, "heights_Å": [4.1, 5.4, 7.0], "spacing_Å": 4.0, "hidden_share": 0.65, "widest_opening_Å": 4.7, "charge_e": -0.7, "protons_on_the_face": {"O–H": 5}, "dipole_e_Å": 0.02, "levels_from_the_vacuum_eV": {"highest_filled": -4.12, "lowest_empty": -3.01}}, {"molecules": 4, "per_nm2": 2.8, "bonds_to_the_face": {"O–Cu": {"for_each_molecule": 2.0, "mean_Å": 1.89}}, "hydrogen_bonds": {"the face's O–H to its O": {"for_each_molecule": 1.0, "mean_Å": 1.98}}, "heights_Å": [3.9, 5.6, 5.7, 6.1], "spacing_Å": 4.1, "hidden_share": 0.87, "widest_opening_Å": 1.9, "charge_e": -0.7, "protons_on_the_face": {"O–H": 4}, "dipole_e_Å": 0.07, "levels_from_the_vacuum_eV": {"highest_filled": -4.06, "lowest_empty": -2.98}}, {"molecules": 5, "per_nm2": 3.5, "bonds_to_the_face": {"O–Cu": {"for_each_molecule": 2.0, "mean_Å": 1.88}}, "hydrogen_bonds": {"the face's O–H to its O": {"for_each_molecule": 0.6, "mean_Å": 2.15}, "its O–H to the face's O": {"for_each_molecule": 0.2, "mean_Å": 1.55}}, "heights_Å": [5.1, 5.6, 6.4, 6.5, 6.7], "spacing_Å": 4.2, "hidden_share": 0.96, "widest_opening_Å": 0.9, "charge_e": -0.7, "protons_on_the_face": {"O–H": 3}, "dipole_e_Å": 0.03, "levels_from_the_vacuum_eV": {"highest_filled": -4.11, "lowest_empty": -3.04}}, {"molecules": 6, "per_nm2": 4.2, "bonds_to_the_face": {"O–Cu": {"for_each_molecule": 2.0, "mean_Å": 1.89}}, "hydrogen_bonds": {"the face's O–H to its O": {"for_each_molecule": 0.3, "mean_Å": 1.98}}, "heights_Å": [5.9, 6.2, 7.0, 7.0, 7.2, 7.2], "spacing_Å": 4.1, "hidden_share": 0.98, "widest_opening_Å": 1.1, "charge_e": -0.69, "protons_on_the_face": {"O–H": 2}, "dipole_e_Å": 0.08, "levels_from_the_vacuum_eV": {"highest_filled": -4.06, "lowest_empty": -3.0}}, {"molecules": 7, "per_nm2": 4.9, "energy_of_adding": "In r²SCAN+rVV10 it's -0.33 eV between the first search's packings, and -0.51 between the lowest forms found. What lowered one of the two cells may lower the other too, so it probably lies between those.", "bonds_to_the_face": {"O–Cu": {"for_each_molecule": 2.0, "mean_Å": 1.91}}, "hydrogen_bonds": {"the face's O–H to its O": {"for_each_molecule": 0.1, "mean_Å": 1.95}, "its O–H to the face's O": {"for_each_molecule": 0.1, "mean_Å": 1.69}}, "heights_Å": [6.5, 6.8, 7.1, 7.2, 7.2, 7.3, 7.4], "spacing_Å": 4.1, "hidden_share": 0.97, "widest_opening_Å": 1.1, "charge_e": -0.7, "protons_on_the_face": {"O–H": 1}, "dipole_e_Å": 0.39, "levels_from_the_vacuum_eV": {"highest_filled": -3.68, "lowest_empty": -2.63}}, {"molecules": 8, "per_nm2": 5.6, "is": "the full layer", "bonds_to_the_face": {"O–Cu": {"for_each_molecule": 2.0, "mean_Å": 1.93}}, "heights_Å": [7.0, 7.0, 7.0, 7.0, 7.0, 7.0, 7.0, 7.0], "spacing_Å": 4.2, "hidden_share": 1.0, "widest_opening_Å": 0.0, "charge_e": -0.7, "dipole_e_Å": 0.36, "levels_from_the_vacuum_eV": {"highest_filled": -3.73, "lowest_empty": -2.74}}]}, "full_layer": {"criterion": "By our own criterion the layer is full once further molecules would each gain over 1.0 eV less than the first, on average. That is, roughly and within bounds of our own, how much more weakly a molecule could bind and still be taken up and stay at 200 °C.", "molecules": 8, "per_nm2": 5.6, "beyond": "The search saw no open site left of the sort that this form needs.", "count_by_each_method_among_the_listed_coverages": {"r²SCAN+rVV10": 8, "rev-vdW-DF2": 8, "optB88-vdW": 8, "HSE06-D3(BJ)": 8}}, "values": [{"quantity": "the energy of adding the first molecule"}, {"quantity": "the mean energy of adding a molecule, up to the full layer", "eV": {"r²SCAN+rVV10": -1.19, "rev-vdW-DF2": -0.94, "optB88-vdW": -1.18, "HSE06-D3(BJ)": -1.27}, "agreement": "The slab's 4 methods with dispersion agree on the sign, and span 0.33 eV, or 28% of r²SCAN+rVV10's value."}], "structure": {"about": "The full layer as r²SCAN+rVV10 relaxed it, in Å, without the hydrogens on carbon. The vacuum lies along +z.", "cell_in_the_plane": [[11.96, 0.0], [0.0, 11.96]], "molecules": ["C 8.08 4.10 21.31; C 7.31 4.45 20.05; C 7.49 3.42 18.93; C 6.77 3.86 17.65; P 6.97 2.71 16.29; O 5.88 2.89 15.19; O 8.36 2.80 15.69; O 6.74 1.33 16.97; H 6.21 0.63 16.39", "C 8.09 10.08 21.31; C 7.32 10.42 20.04; C 7.50 9.40 18.93; C 6.78 9.83 17.65; P 6.98 8.68 16.29; O 5.89 8.87 15.18; O 8.37 8.78 15.69; O 6.75 7.31 16.96; H 6.20 6.61 16.38", "C 11.07 1.11 21.31; C 10.30 1.46 20.05; C 10.49 0.43 18.93; C 9.77 0.87 17.65; P 9.96 -0.28 16.30; O 8.88 -0.10 15.19; O 11.35 -0.19 15.69; O 9.73 -1.66 16.97; H 9.20 -2.36 16.39", "C 5.10 13.07 21.31; C 4.33 13.41 20.05; C 4.51 12.39 18.93; C 3.79 12.83 17.65; P 3.99 11.68 16.29; O 2.90 11.87 15.18; O 5.38 11.77 15.69; O 3.76 10.30 16.96; H 3.21 9.60 16.38", "C 11.08 7.08 21.31; C 10.31 7.43 20.05; C 10.49 6.41 18.93; C 9.77 6.84 17.65; P 9.97 5.69 16.29; O 8.89 5.88 15.18; O 11.36 5.79 15.69; O 9.74 4.32 16.96; H 9.19 3.62 16.38", "C 5.09 7.09 21.31; C 4.32 7.44 20.05; C 4.51 6.42 18.93; C 3.79 6.85 17.65; P 3.98 5.70 16.29; O 2.90 5.89 15.19; O 5.37 5.79 15.69; O 3.75 4.32 16.97; H 3.21 3.62 16.39", "C 2.10 10.08 21.31; C 1.33 10.43 20.05; C 1.51 9.41 18.93; C 0.79 9.84 17.65; P 0.99 8.69 16.30; O -0.10 8.88 15.19; O 2.38 8.78 15.69; O 0.76 7.31 16.97; H 0.22 6.61 16.39", "C 14.07 4.09 21.31; C 13.30 4.44 20.05; C 13.48 3.41 18.93; C 12.76 3.85 17.65; P 12.96 2.70 16.29; O 11.87 2.89 15.18; O 14.35 2.80 15.69; O 12.73 1.32 16.96; H 12.19 0.63 16.38"], "atoms_of_the_face_that_they_are_bonded_to": "Cu 2.95 7.32 13.90; Cu 5.95 10.31 13.90; Cu 2.96 1.33 13.90; Cu 5.94 4.32 13.90; Cu 8.94 7.32 13.90; Cu -0.04 10.30 13.90; Cu 8.93 1.33 13.90; Cu -0.04 4.32 13.90; Cu 2.88 4.56 13.78; Cu 5.87 7.55 13.78; Cu 2.88 10.54 13.78; Cu 5.87 1.57 13.78; Cu 8.86 4.56 13.78; Cu -0.12 7.55 13.79; Cu 8.86 10.55 13.79; Cu -0.11 1.57 13.78"}, "run_times": ["search for a layer's packing with the learned potential PET-MAD and D3(BJ), 9 runs (138 to 282 atoms): 7 to 803 s each on 32 vCPUs (AMD EPYC, Intel Xeon).", "r²SCAN+rVV10 relaxation, with the learned potential PET-MAD choosing the steps, 3 runs (120 to 232 atoms): 26 to 158 s each on 16 vCPUs (AMD EPYC).", "r²SCAN+rVV10 single point, with a search for lower electronic states, 11 runs (120 to 248 atoms): 159 to 273 s each on 16 vCPUs (AMD EPYC, Intel Xeon).", "anneals by molecular dynamics, and relaxations with a learned potential, and not DFT, 8 runs (136 to 248 atoms): 129 to 147 s each on one shared H100.", "r²SCAN+rVV10 start of a relaxation, with the learned potential PET-MAD choosing the steps, 40 runs (136 to 248 atoms): 57 to 205 s each on 16 vCPUs (AMD EPYC, Intel Xeon).", "r²SCAN+rVV10 relaxation of a molecule in the DFT code, with the learned potential PET-MAD choosing the steps, 2 runs (3 to 19 atoms): 40 s each on 8 vCPUs (AMD EPYC, Intel Xeon).", "r²SCAN+rVV10 single point of a molecule in the DFT code, with a search for lower electronic states, 2 runs (3 to 19 atoms): 31 to 58 s each on 8 vCPUs (AMD EPYC, Intel Xeon).", "search for a layer's weakest molecule with the learned potential PET-MAD and D3(BJ) (264 atoms): 130 s on 16 vCPUs (Intel Xeon).", "rev-vdW-DF2 single point, with a search for lower electronic states, 10 runs (120 to 248 atoms): 78 to 422 s each on 16 vCPUs (AMD EPYC, Intel Xeon).", "optB88-vdW single point, with a search for lower electronic states, 10 runs (120 to 248 atoms): 64 to 335 s each on 16 vCPUs (AMD EPYC, Intel Xeon).", "HSE06-D3(BJ) single point, with a search for lower electronic states, 10 runs (120 to 248 atoms): 25 to 31 s each on one H100.", "rev-vdW-DF2 single point of a molecule in the DFT code, with a search for lower electronic states, 2 runs (3 to 19 atoms): 14 to 37 s each on 8 vCPUs (AMD EPYC).", "optB88-vdW single point of a molecule in the DFT code, with a search for lower electronic states, 2 runs (3 to 19 atoms): 12 to 42 s each on 8 vCPUs (AMD EPYC).", "HSE06-D3(BJ) single point of a molecule in the DFT code, with a search for lower electronic states (19 atoms): 9 s on one H200.", "HSE06-D3(BJ) single point of a molecule in the DFT code, with a search for lower electronic states (3 atoms): 15 s on 8 vCPUs (AMD EPYC)."]}